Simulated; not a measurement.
{"formula": "Cs2LiNbSe4", "space_group": "Fddd", "property": "relaxed structure and formation energy", "method": {"name": "r²SCAN+rVV10", "program": "dft"}, "notes": ["A learned potential took the relaxation's first steps, and DFT finished it. No distortion of lower symmetry was looked for, except any that an order of spins or orbitals brings, so the crystal may be unstable against one.", "The hull is built from a list of measured and predicted phases of these elements, in the same method. Most of those were relaxed by a learned potential and then loosely by DFT, which in a few left the potential's cell as it was.", "In our tests the cohesive energies of 22 transition metals missed by 0.4 eV per atom on average, and a compound carries its elements' errors in proportion.", "The formation energy is relative to bcc Cs, bcc Li, bcc Nb and trigonal Se.", "Our list of phases has no other structure of this formula, so none was compared.", "The gap in r²SCAN+rVV10 is typically 20 to 30% too narrow, by our tests."], "values": {"formation_energy_eV_per_atom": -1.342, "energy_above_hull_meV_per_atom": 0, "cohesive_energy_eV_per_atom": 3.94, "band_gap_eV": 2.14, "gap_is_direct": true, "least_direct_gap_eV": 2.14, "density_g_per_cm3": 4.1, "volume_Å3_per_atom": 34.53, "magnetic_order": "none", "dimensions_of_bonding": 3, "is_polar": false, "nearest_neighbours_Å": {"Nb–Se": 2.4, "Li–Se": 2.56, "Cs–Se": 3.7}, "neighbours": {"Cs": "8 Se (4 at 3.70, 2 at 3.85 and 2 at 3.91 Å)", "Li": "4 Se at 2.56 Å [LiSe₄ tetrahedron, angles 98 to 115°]", "Nb": "4 Se at 2.40 Å [NbSe₄ tetrahedron]", "Se": "1 Nb at 2.40 Å, 1 Li at 2.56 Å and 4 Cs (2 at 3.70, 1 at 3.85 and 1 at 3.91 Å)"}, "shortest_distances_of_other_pairs_Å": {"Li–Nb": 3.1}, "lowest_mixture_of_other_formulas": [{"formula": "Cs3NbSe4", "space_group": "Pnma", "share_of_atoms": 0.5, "formation_energy_eV_per_atom": -1.396}, {"formula": "CsNbSe3", "space_group": "Cmc2_1", "share_of_atoms": 0.312, "formation_energy_eV_per_atom": -1.172, "structure_is_from": "Alexandria"}, {"formula": "Li2Se", "space_group": "Fm-3m", "share_of_atoms": 0.188, "formation_energy_eV_per_atom": -1.42, "structure_is_from": "the Materials Project"}], "energy_above_that_mixture_meV_per_atom": -11}, "structure": {"origin_choice": 2, "cell": {"a": 6.191, "b": 14.155, "c": 25.219}, "sites": [["Cs", "16g", 0.125, 0.125, 0.4466], ["Li", "8a", 0.125, 0.125, 0.125], ["Nb", "8b", 0.125, 0.125, 0.625], ["Se", "32h", 0.1049, 0.2783, 0.9292]], "relaxed_in": "r²SCAN+rVV10", "before_relaxation": {"source": "a calculated one from the Open Quantum Materials Database", "space_group": "Fddd", "origin_choice": 2, "cell": {"a": 6.249, "b": 14.616, "c": 25.598}, "sites": [["Cs", "16g", 0.125, 0.125, 0.4459], ["Li", "8a", 0.125, 0.125, 0.125], ["Nb", "8b", 0.125, 0.125, 0.625], ["Se", "32h", 0.1033, 0.28, 0.9289]]}}, "notes_on_the_results": {"notes": ["Through its 4 Se, Li shares edges with 2 Nb. Through its 4 Se, Nb shares edges with 2 Li. That count leaves out Cs.", "The relaxed crystal is itself among the listed phases, one from OQMD.", "No moments survive from a start with parallel spins.", "The band gap is direct, at Γ."], "on_the_method": {"known_error": "On compounds with a large volume per atom in our tests, it missed measured formation enthalpies by 0.06 eV per atom and volumes by 1.7% on average. Its competing phases and elements may have used any of our builds. Put on one zero, their energies agreed within 0.13 meV per atom in nine of ten, but about one magnetic run in fifty ended in another state."}}, "run_times": {"relaxation_and_ground_state": ["The learned potential PET-MAD, first guess at the structure, which DFT may not use (16 atoms): 20 s on 4 vCPUs (AMD EPYC).", "r²SCAN+rVV10 single point (16 atoms, 20 k-points, spin-polarised): 54 s on 4 vCPUs (Intel Xeon).", "r²SCAN+rVV10 single point (16 atoms, 80 k-points): 7 s on 16 vCPUs (Intel Xeon).", "r²SCAN+rVV10 relaxation (16 atoms, 20 k-points, 7 steps): 19 s on 16 vCPUs (Intel Xeon).", "r²SCAN+rVV10 single point with band energies (16 atoms, 20 k-points, bands at 45 k-points): 21 s on 16 vCPUs (Intel Xeon).", "r²SCAN+rVV10 single point with band energies (16 atoms, 20 k-points, bands at 4 k-points): 12 s on 4 vCPUs (Intel Xeon).", "Together these used 18 vCPU-minutes."]}}